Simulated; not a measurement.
{"formula": "RaWF6", "space_group": "C2/m", "property": "band gap", "method": {"name": "HSE06, without phonons or spin–orbit coupling", "program": "dft", "known_error": "In our one test on a magnet of a 4d or 5d metal HSE06's gap was about 2 eV wider than the measured one, and in 44 magnetic insulators of 3d metals it missed by 0.7 eV on average."}, "notes": ["The least direct gap is taken within one spin.", "HSE06's band edges were sought on its k-mesh, at points where the ground state's bands lie at or near their edges, and where its own levels pointed to a narrower gap. So a place that symmetry doesn't fix is usually taken from those bands, and is only rough.", "Spin–orbit coupling, which is left out, may change this gap.", "An atomic sphere holds only a third to three quarters of a 4d or 5d ion's spin.", "Coordinates of k are in the reciprocal axes of the conventional cell.", "The remaining notes are on the crystal's structure and ground state.", "Rough estimates, from structures that learned potentials relaxed, put some other structures of this formula higher, and DFT didn't calculate them.", "Nearly all the compounds of Ra from which the hull is built are copies of like elements' compounds, so a missing competing phase is likelier than usual.", "The gap in r²SCAN+U may be too narrow, but a U on Mo or W can also open a gap in a crystal that is really a metal.", "The magnetic orders were compared without spin–orbit coupling, which is strong on W, and can change which is lowest.", "r²SCAN+U can choose the wrong magnetic order, or give one to a crystal that really has none.", "With a U, an order of the d orbitals can distort a crystal far more than it really does."], "caution": "The crystal's structure or ground state is in some doubt; see the notes after the results.", "structure": {"cell": {"a": 6.851, "b": 7.748, "c": 4.894, "beta": 101.12}, "sites": [["Ra", "2a", 0, 0, 0], ["W", "2d", 0, 0.5, 0.5], ["F", "4i", 0.2164, 0, 0.5663], ["F", "8j", 0.1045, 0.3256, 0.7786]], "relaxed_in": "r²SCAN+U (U = 3 eV on W)", "starting_structure": "a guess, made by putting other elements into another crystal's structure, with its cell estimated from like compounds, by learned potentials and a fit to DFT's volumes"}, "values": {"band_gap_eV": 2.21, "gap_type": "indirect", "valence_top_at": "near k = (0.3, 0.05, 0.09)", "conduction_bottom_at": "zone-boundary point k = (0.5, 0.5, −0.5)", "least_direct_gap_eV": 2.25, "least_direct_gap_at": "near k = (0, 0.49, 0.5)", "band_gap_with_spin_orbit_eV": null, "sizes_of_the_largest_moments_within_atomic_spheres_μB": {"W": 0.92}}, "ground_state": {"method": "r²SCAN+U", "program": "dft", "energy_above_hull_meV_per_atom": 0, "band_gap_eV": 2.44, "band_gap_with_spin_orbit_eV": 2.44, "magnetic_order": "ferromagnetic", "kind_of_order_is_decided_in_this_method": false}, "notes_on_the_results": {"notes": ["Both edges belong to the majority spin.", "HSE06 with spin–orbit coupling isn't set up here for magnets. The change that the coupling makes in r²SCAN+U would leave a gap of 2.21 eV, but what it does to this partly filled shell there needn't hold in HSE06.", "The remaining notes are on the crystal's structure and ground state.", "The crystal's relaxation began in space group R-3m with 8 atoms in the primitive cell, and didn't keep that symmetry.", "The magnetic order is undecided, since the lowest states are too close to rank with confidence."]}, "run_times": {"this_property": ["HSE06 single point with band energies, 2 runs (8 atoms, 60 k-points, bands at 9 k-points, spin-polarised): 37 to 49 s each on 16 vCPUs (Intel Xeon).", "PBEsol+U single point, 2 runs (8 atoms, 3×3×3 k-mesh, spin-polarised): 4 s each on 4 vCPUs (AMD EPYC).", "PBEsol+U search for the lowest filling of the orbitals (8 atoms, 3×3×3 k-mesh, spin-polarised, light settings): 20 s on 4 vCPUs (Intel Xeon).", "Together these used 25 vCPU-minutes."]}}